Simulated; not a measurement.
{"formula": "HgMnGa4Se8", "space_group": "C2", "property": "relaxed structure and formation energy", "method": {"name": "r²SCAN+rVV10", "program": "dft"}, "notes": ["A learned potential took the relaxation's first steps, and DFT finished it. No distortion of lower symmetry was looked for, except any that an order of spins or orbitals brings, so the crystal may be unstable against one.", "The values with spin–orbit coupling rest on a further run, with no atom moved and the spins started along c. All the others leave it out.", "The hull is built from a list of measured and predicted phases of these elements, in the same method. Most of those were relaxed by a learned potential and then loosely by DFT, which in a few left the potential's cell as it was.", "In our tests the cohesive energies of 22 transition metals missed by 0.4 eV per atom on average, and a compound carries its elements' errors in proportion.", "A label such as Ga1 counts that element's sites, in the structure's order.", "Our list of phases has no other structure of this formula, so none was compared.", "Its gap is called direct or indirect in the zone of the magnetic cell, which is twice as large as the crystal's primitive cell and folds its bands.", "Without a U, the gap in r²SCAN+rVV10 of a compound with moments on an open d shell can be several times too narrow.", "With spin–orbit coupling a gap in r²SCAN+rVV10 is usually too narrow, so it needn't be nearer the real one than the gap without.", "r²SCAN+rVV10 can choose the wrong magnetic order, or give one to a crystal that really has none."], "caution": "Some of these results are doubtful; see the notes after them.", "structure": {"cell": {"a": 8.067, "b": 10.791, "c": 8.066, "beta": 90}, "sites": [["Hg", "2a", 0, 0, 0], ["Mn", "2b", 0, 0.4985, 0.5], ["Ga", "2a", 0, 0.497, 0], ["Ga", "2b", 0, 0.0012, 0.5], ["Ga", "4c", 0.2502, 0.7491, 0.2505], ["Se", "4c", 0.0056, 0.6317, 0.7598], ["Se", "4c", 0.0121, 0.1412, 0.2682], ["Se", "4c", 0.2334, 0.357, 0.0115], ["Se", "4c", 0.2389, 0.8667, 0.506]], "relaxed_in": "r²SCAN+rVV10", "before_relaxation": {"source": "a guess, made by putting other elements into another crystal's structure, and relaxing or resizing it with learned potentials", "space_group": "C2", "cell": {"a": 8.123, "b": 10.903, "c": 8.123, "beta": 90.03}, "sites": [["Hg", "2a", 0, 0, 0], ["Mn", "2b", 0, 0.4981, 0.5], ["Ga", "2a", 0, 0.4967, 0], ["Ga", "2b", 0, 0.0009, 0.5], ["Ga", "4c", 0.2483, 0.7488, 0.2496], ["Se", "4c", 0.0047, 0.6303, 0.7605], ["Se", "4c", 0.0073, 0.1398, 0.2686], ["Se", "4c", 0.2329, 0.3578, 0.0098], ["Se", "4c", 0.2383, 0.8676, 0.5022]]}}, "values": {"formation_energy_eV_per_atom": -0.683, "energy_above_hull_meV_per_atom": 0, "cohesive_energy_eV_per_atom": 3.39, "band_gap_eV": 1.63, "gap_is_direct": true, "least_direct_gap_eV": 1.63, "density_g_per_cm3": 5.52, "volume_Å3_per_atom": 25.08, "magnetic_order": "antiferromagnetic", "kind_of_order_is_decided_in_this_method": true, "net_moment_μB_per_formula_unit": 0.0, "formation_energy_with_spin_orbit_eV_per_atom": -0.684, "band_gap_with_spin_orbit_eV": 1.53, "dimensions_of_bonding": 3, "is_polar": true, "nearest_neighbours_Å": {"Ga–Se": 2.41, "Mn–Se": 2.54, "Hg–Se": 2.65}, "neighbours": {"Hg": "4 Se at 2.65 Å [HgSe₄ tetrahedron]", "Mn": "4 Se at 2.54 Å [MnSe₄ tetrahedron]", "Ga1, Ga2 and Ga3": "4 Se at 2.41 to 2.42 Å [GaSe₄ tetrahedron, angles 102 to 120°]", "Se1 and Se4": "2 Ga at 2.41 to 2.42 Å and 1 Mn at 2.54 Å", "Se2 and Se3": "2 Ga at 2.41 to 2.42 Å and 1 Hg at 2.65 Å"}, "shortest_distances_of_other_pairs_Å": {"Ga–Ga": 3.91, "Mn–Ga": 3.92, "Hg–Ga": 3.92}, "lowest_mixture_of_other_formulas": [{"formula": "HgGa2Se4", "space_group": "I-4", "share_of_atoms": 0.5, "formation_energy_eV_per_atom": -0.596, "structure_is_from": "the Materials Project"}, {"formula": "MnGa2Se4", "space_group": "I-4", "share_of_atoms": 0.5, "formation_energy_eV_per_atom": -0.77, "structure_is_from": "the Materials Project"}], "energy_above_that_mixture_meV_per_atom": 0}, "notes_on_the_results": {"notes": ["Through its 4 Se, Hg shares corners with 8 Ga. Through its 4 Se, Mn shares corners with 8 Ga. Through its 4 Se, each Ga shares corners with 2 Hg, 2 Mn and 4 Ga (Ga–Se–Ga 108 to 109°).", "The formation energy is relative to solid Hg, antiferromagnetic δ-Mn (lower in r²SCAN+rVV10 than its usual form), α-Ga and trigonal Se.", "The relaxed crystal is itself among the listed phases, one built by analogy with a form of ZnMnGa₄Se₈.", "Its band edges weren't searched for again with spin–orbit coupling, so its gap with that may be too wide."], "on_the_method": {"known_error": "On compounds with a large volume per atom in our tests, it missed measured formation enthalpies by 0.06 eV per atom and volumes by 1.7% on average. Its competing phases and elements may have used any of our builds. Put on one zero, their energies agreed within 0.13 meV per atom in nine of ten, but about one magnetic run in fifty ended in another state."}}, "run_times": {"relaxation_and_ground_state": ["The learned potential PET-OMat, first guess at the structure, which DFT may not use (14 atoms): 11 s on 4 vCPUs (AMD EPYC).", "r²SCAN+rVV10 single point, 5 runs (14 atoms, spin-polarised): from 18 s (16 k-points, light settings) to 67 s (30 k-points) on 4 vCPUs (Intel Xeon), summing to 2.8 min.", "r²SCAN+rVV10 single point, 7 runs (spin-polarised): from 7 s (28 atoms, 12 k-points, light settings) to 1.9 min (28 atoms, 64 k-points) on 16 vCPUs, summing to 4.0 min.", "r²SCAN+rVV10 relaxation (14 atoms, 30 k-points, spin-polarised, 5 steps): 26 s on 16 vCPUs (Intel Xeon).", "r²SCAN+rVV10 single point with band energies, 4 runs (28 atoms, spin-polarised): from 40 s (64 k-points, bands at 15 k-points) to 4.8 min (64 k-points, bands at 85 k-points) on 16 vCPUs, summing to 8.9 min.", "r²SCAN+rVV10+SOC single point with band energies (28 atoms, 12 k-points, bands at 13 k-points): 76 s on 16 vCPUs (Intel Xeon).", "Together these used 4.1 vCPU-hours."]}}